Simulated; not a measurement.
{"formula": "Cr2Se3", "space_group": "P-31c", "property": "plasma frequency and Fermi velocity", "method": {"name": "r²SCAN", "program": "The DFT code and BoltzTraP2 26.3.1", "known_error": "In our tests on 28 metals, its plasma frequencies missed the measured ones by 13% in the median and were mostly too high, most of all in the magnets Fe and FeSn, at 1.7 and 2.6 times the measured."}, "notes": ["BoltzTraP2 interpolated the bands from 1255 irreducible k-points. The sums over the Fermi surface are at 300 K, without spin–orbit coupling. The plasma frequency is Drude's, unscreened. All electrons are taken to have one mean free path λ, which isn't calculated. Correlations that make electrons heavier are left out.", "These are the figures of the magnetic order that is given, and can change much with that order.", "The remaining notes are on the crystal's structure and ground state.", "r²SCAN can give a metal moments that are too large, or that the real one lacks, and can choose the wrong order.", "r²SCAN's large moments on Cr made several metals' volumes over 5% too large in our tests."], "caution": "Some of these results are doubtful; see the notes after them.", "structure": {"cell": {"a": 6.333, "c": 11.788}, "sites": [["Cr", "2b", 0, 0, 0], ["Cr", "2c", "1/3", "2/3", 0.25], ["Cr", "4f", "1/3", "2/3", 0.5131], ["Se", "12i", 0.0155, 0.3415, 0.1191]], "relaxed_in": "r²SCAN", "starting_structure": "a calculated one from the Materials Project"}, "values": {"plasma_frequency_eV": 0.64, "rms_fermi_velocity_1e5_m_per_s": 2.97, "resistivity_times_mean_free_path_1e-16_ohm_m2": 388, "lowest_plasma_frequency_eV": 0.42, "highest_plasma_frequency_eV": 0.94, "resistivity_times_mean_free_path_along_best_axis_1e-16_ohm_m2": 192, "resistivity_times_mean_free_path_along_worst_axis_1e-16_ohm_m2": 787, "spin_polarisation_of_current_percent": 100}, "ground_state": {"method": "r²SCAN", "program": "dft", "energy_above_hull_meV_per_atom": 0, "magnetic_order": "ferromagnetic"}, "notes_on_the_results": {"notes": ["The plasma frequency is 0.42 eV in the ab plane and 0.94 along c, with a root mean square of 0.64.", "The resistivity times λ is 787 × 10⁻¹⁶ Ω m² in the ab plane and 192 along c, with a harmonic mean of 388.", "The mean plasma frequency is 0.64 eV for the majority spin and 0.01 eV for the minority spin, which add in squares. In these sums the two spins have 0.04 and 0.00 states per eV and atom. With one relaxation time, the current's spin polarisation is 100%, in favour of the majority spin.", "In this method it has few carriers, whose number rests on a slight overlap of the bands, so these figures are only rough.", "The remaining notes are on the crystal's structure and ground state.", "The gap depends on the magnetic order: on the k-points of the final runs in r²SCAN, an order with opposed spins at +14.6 meV per Cr has a gap of about 0.3 eV, where the given order has none.", "The ground state's bands, in r²SCAN, touch or overlap only slightly, and that functional can close a real gap."]}, "run_times": {"this_property": ["r²SCAN single point with band energies, 13 runs (20 atoms, 320 k-points, spin-polarised): from 43 s (bands at 35 k-points) to 2.5 min (bands at 313 k-points) on 16 vCPUs (AMD EPYC), summing to 22 min.", "BoltzTraP2, band interpolation and Boltzmann transport, 5 runs (20 atoms): from 3 s (9 bands, 35 irreducible k-points) to 9 s (10 bands, 1,255 irreducible k-points) on 4 vCPUs, summing to 22 s.", "Together these used 5.8 vCPU-hours."]}}